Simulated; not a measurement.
{"film": "amorphous In–Ga–Zn oxide (In:Ga:Zn = 3:2:1)", "defect": "two H in an oxygen vacancy", "method": "Plane-wave PAW DFT in our DFT code, at the one k-point (¼, ¼, ¼) and at the film's own fixed lattice. r²SCAN found the structures, with the middle of a smooth cutoff at 330 eV in the searches and then at 540 eV. HSE06, DD-PBE0 and HISS are single points at those structures, at 510 eV. DD-PBE0 has 1/ε∞ = 0.267 of exact exchange, by the film's calculated ε∞, and HISS is a double range-separated hybrid. An even number of electrons was relaxed without spin, and then tested for a lower magnetic state in r²SCAN, but in the hybrids only at saddles with a narrow gap. \"HSE06, relaxed\" is no single point, but has each structure converged again in HSE06. At each charge DFT relaxed starting structures about the site, and for a full shell that stayed there a learned potential proposed more. The lowest form at the site was taken, which needn't be the lowest in the cell. Where hops were searched, it then settled, step by step, into any lower minimum that it reaches with its electrons kept, either over less than 0.2 eV or, if that minimum is no hop away, by a way no higher than its lowest hop. Values are for the settled form unless they say otherwise. At charge 0 only forms with both H on metals were searched, and others may lie lower. At +2, which was searched less widely, the pair is H₂, or one H on metal with a hydroxyl near it. A formation energy has the Fermi level at the conduction edge, counts O from ½O₂ and H from ½H₂ at rest, and has Kumagai and Oba's correction for a charge's images. A level (q/q′) is the Fermi level at which those charges tie. Levels are counted from the same method's conduction edge in the perfect cell, with its atoms at rest, so a negative one is in the gap and a positive one in the band. A hop moves an O or H by over 1.5 Å to another site, or changes what an H is bonded to. It keeps any trapped electrons at every minimum and saddle on its way, and in r²SCAN has a barrier back of at least 0.15 eV. Its barrier is r²SCAN's highest saddle over the start, with no zero-point energy or correction for images. Where it has several, those within 0.1 eV of that one were tested too, and some lower ones, as where its prefactor is large. Its rate adds the waiting time over any of them that lengthens the wait by a quarter or more in some method. An untested one may still be the slowest. A rate is along that one way, and counts no time in any minimum but the start. A hop's end may fall further. A single hop may be undone, so these aren't the activation energies of diffusion. Rates are from harmonic transition-state theory with quantum modes and no thermal expansion, times Skodje and Truhlar's tunnelling factor for a parabolic barrier. A prefactor is one saddle's rate divided by exp(−barrier/kT), so it includes the zero-point energy, which the barrier leaves out. Every method's rate has r²SCAN's prefactor, in which any other mode within 15 cm⁻¹ of zero counts as 15. A site that has no such form, as one that traps nothing, has no value. A hop is a site's lowest of its sort in r²SCAN, even where the defect would sooner ionise. A site has no value where none of that sort was converged, and may have none where its search suggests a lower one, so those that have one needn't be typical. Nor has it one in a method in which the hop is shallow, with a filled level at its start or a counted saddle over the conduction edge or within 0.3 eV of it. Two sites of a cell that give the same values, as where they lead to one form, count once. Each quantity is over the sites that have it in all the methods shown, and a method that lacks over a fifth of its sites isn't shown. Sites are grouped by the metals about the vacant site, the hydroxyl's O or the hydride, and for a level about the O that was taken out.", "film's_making": "The film is modelled by 8 cubic, periodic and stoichiometric cells of 174 atoms, with no surface and no hydrogen of their own. A learned potential cooled each from a melt, at 10 K/ps from 1,900 to 700 K, at no pressure. r²SCAN relaxed the cells to zero pressure, though a cube keeps a shear stress of about 1 GPa, and aged them: it put a vacancy (neutral, and +2) or a proton at each O, or a hydride beside each metal atom, relaxed, undid that and relaxed again, and kept any form that was over 0.04 eV lower with no O–O or metal–metal bond. A wider search can still find lower ones. A sputtered or ALD film isn't made so, and its structure may differ.", "known_errors": {"levels": "At 34 sites r²SCAN's search was repeated with twice the effort and another seed. Of their 60 forms, 49 kept their energy within 0.05 eV. Seven came out lower, by up to 0.4 eV (about 30% of r²SCAN's gap), and four higher, by up to 0.75. Forms in five compositions were relaxed again in cells eight times as large, in r²SCAN at the lower cutoff and with no new search. Some bare vacancies then gave their electrons to the band, and fell by 0.4 to 1.5 eV (30% of r²SCAN's gap or more), so the small cell can hold forms that a film wouldn't. They were all three neutral ones whose filled level lay within 0.3 eV of the conduction edge, three of 13 from there to 0.7, and seven of nine at +1 within 0.6, but none of 13 deeper forms. With electrons kept at the defect, 39 levels moved by 0.05 eV (root mean square; 4% of that gap), and 81 formation energies by 0.06, but 20 others, in which more than five atoms move over 0.5 Å, by 0.18 (15%). At the same structures, 16 r²SCAN levels differed in VASP by 0.04 eV, and 40 formation energies by 0.07 (root mean squares; 3 and 5% of the gap). From each method's conduction edge, 29 levels lay on average 0.57 eV higher in r²SCAN than in the RPA with G₀W₀'s edge, and 0.40 higher in HSE06 (19 and 14% of G₀W₀'s gap). DD-PBE0's and HISS's differed from the RPA's by 2 and 5% of it (root mean squares), though their gaps are 17% wider.", "hops": "At 34 sites r²SCAN's search was repeated with twice the effort and another seed. Of their 50 lowest barriers, 37 stayed within 0.05 eV. The rest moved by a median of 24%, and three several-fold, mostly as the defect began in another form. At the full cutoff and with opposite finite differences, 12 hops' r²SCAN prefactors moved by 0.08 of a decade (root mean square; 20%), but the harmonic approximation itself wasn't tested. Converged again in cells eight times as large, in r²SCAN at the lower cutoff, 61 barriers moved by 0.10 eV (root mean square; 12% of their mean), and most where the defect rearranges the film widely. Nine more had saddles whose filled level lay over r²SCAN's conduction edge or within 0.3 eV of it, and at least four of those ionised. Even with their electrons kept at the defect, the nine fell by 25% on average (17% in HSE06 at those structures), and two by over 75%. At the same structures, 31 r²SCAN barriers differed in VASP by 0.05 eV (root mean square; 6%). Against the RPA at the same structures, 36 barriers of defects with H were on average 12% lower in r²SCAN, and 7 to 8% in HSE06 and DD-PBE0, while HISS's scattered by 12%. For 24 of bare vacancies, the root mean square difference was 5% in HSE06 and DD-PBE0, 10% in r²SCAN and 14% in HISS."}, "lab_check": {"levels": "We found no measured thermodynamic level or formation energy of this defect in an amorphous film, so those and their trends with composition are unchecked. HSE06's gap of amorphous InGaZnO₄ is 21% under measured ones, and DD-PBE0's and HISS's are 8 to 9% over.", "hops": "We found no measured barrier or rate that is known to be this defect's, so these values are unchecked. Models of films' anneals and transistors' drift that were built on like calculations have missed their tests against measurements."}, "density_g/cm³": 6.15, "sites": "8 in 8 cells, each chosen at random, apart from its cell's others", "mean_gap_eV": {"r²SCAN": 1.33, "HSE06": 2.41, "DD-PBE0": 3.27, "HISS": 3.34, "HSE06, relaxed": 2.49}, "sites_that_trap_no_further_electrons_in_r²SCAN,_which_alone_searched_them": 0, "other_sites_by_their_stable_charge_at_the_conduction_edge,_before_any_hop": {"r²SCAN": {"+2": 8}, "HSE06": {"+2": 8}, "DD-PBE0": {"+2": 8}, "HISS": {"+2": 8}, "HSE06, relaxed": {"+2": 8}}, "sites_whose_lowest_way_out_found_in_r²SCAN_is_to_ionise,_by_charge": {"0": 3}, "the level (+2/0) from the conduction edge, in eV": {"sites": 8, "mean": {"r²SCAN": 0.87, "HSE06": 0.74, "DD-PBE0": 0.38, "HISS": 0.4, "HSE06, relaxed": 0.7}, "standard_deviation": {"r²SCAN": 0.19, "HSE06": 0.18, "DD-PBE0": 0.18, "HISS": 0.17, "HSE06, relaxed": 0.18}, "least": {"r²SCAN": 0.72, "HSE06": 0.57, "DD-PBE0": 0.2, "HISS": 0.21, "HSE06, relaxed": 0.52}, "most": {"r²SCAN": 1.27, "HSE06": 1.11, "DD-PBE0": 0.74, "HISS": 0.72, "HSE06, relaxed": 1.06}}, "the level (+2/0) from the conduction edge once each charge has made the most downhill of its lowest few hops, if any, in eV": {"sites": 7, "mean": {"r²SCAN": 0.81, "HSE06": 0.68, "DD-PBE0": 0.32, "HISS": 0.36, "HSE06, relaxed": 0.64}, "standard_deviation": {"r²SCAN": 0.24, "HSE06": 0.24, "DD-PBE0": 0.24, "HISS": 0.21, "HSE06, relaxed": 0.24}, "least": {"r²SCAN": 0.51, "HSE06": 0.33, "DD-PBE0": -0.02, "HISS": 0.06, "HSE06, relaxed": 0.29}, "most": {"r²SCAN": 1.27, "HSE06": 1.11, "DD-PBE0": 0.74, "HISS": 0.72, "HSE06, relaxed": 1.06}}, "the formation energy at charge +2, in eV": {"sites": 8, "mean": {"r²SCAN": 2.28, "HSE06": 2.43, "DD-PBE0": 3.17, "HISS": 3.35, "HSE06, relaxed": 2.51}, "standard_deviation": {"r²SCAN": 0.44, "HSE06": 0.41, "DD-PBE0": 0.41, "HISS": 0.4, "HSE06, relaxed": 0.42}, "least": {"r²SCAN": 1.44, "HSE06": 1.65, "DD-PBE0": 2.41, "HISS": 2.63, "HSE06, relaxed": 1.7}, "most": {"r²SCAN": 2.9, "HSE06": 2.97, "DD-PBE0": 3.71, "HISS": 3.9, "HSE06, relaxed": 3.05}}, "the formation energy at charge 0, in eV": {"sites": 8, "mean": {"r²SCAN": 4.03, "HSE06": 3.91, "DD-PBE0": 3.92, "HISS": 4.16, "HSE06, relaxed": 3.91}, "standard_deviation": {"r²SCAN": 0.35, "HSE06": 0.36, "DD-PBE0": 0.37, "HISS": 0.44, "HSE06, relaxed": 0.36}, "least": {"r²SCAN": 3.44, "HSE06": 3.37, "DD-PBE0": 3.38, "HISS": 3.63, "HSE06, relaxed": 3.37}, "most": {"r²SCAN": 4.52, "HSE06": 4.38, "DD-PBE0": 4.41, "HISS": 4.73, "HSE06, relaxed": 4.41}}, "the energy of filling the same site's vacancy from H₂, from charge 0 to 0, for each H and with electrons at the conduction edge, in eV": {"sites": 8, "mean": {"r²SCAN": 0.11, "HSE06": 0.14, "DD-PBE0": 0.12, "HISS": 0.02, "HSE06, relaxed": 0.15}, "standard_deviation": {"r²SCAN": 0.23, "HSE06": 0.24, "DD-PBE0": 0.24, "HISS": 0.27, "HSE06, relaxed": 0.24}, "least": {"r²SCAN": -0.26, "HSE06": -0.25, "DD-PBE0": -0.27, "HISS": -0.41, "HSE06, relaxed": -0.24}, "most": {"r²SCAN": 0.34, "HSE06": 0.38, "DD-PBE0": 0.37, "HISS": 0.32, "HSE06, relaxed": 0.39}}, "the energy of filling the same site's vacancy from H₂, from charge +2 to 0, for each H and with electrons at the conduction edge, in eV": {"sites": 8, "mean": {"r²SCAN": 0.34, "HSE06": 0.21, "DD-PBE0": -0.17, "HISS": -0.2, "HSE06, relaxed": 0.18}, "standard_deviation": {"r²SCAN": 0.27, "HSE06": 0.28, "DD-PBE0": 0.28, "HISS": 0.3, "HSE06, relaxed": 0.28}, "least": {"r²SCAN": -0.03, "HSE06": -0.19, "DD-PBE0": -0.57, "HISS": -0.63, "HSE06, relaxed": -0.23}, "most": {"r²SCAN": 0.77, "HSE06": 0.65, "DD-PBE0": 0.27, "HISS": 0.25, "HSE06, relaxed": 0.64}}, "the barrier of the lowest hop found at charge 0 (H moves among the metals), in eV": {"sites": 7, "mean": {"r²SCAN": 0.75, "HSE06": 0.73, "DD-PBE0": 0.74, "HISS": 0.76, "HSE06, relaxed": 0.74}, "standard_deviation": {"r²SCAN": 0.3, "HSE06": 0.33, "DD-PBE0": 0.33, "HISS": 0.4, "HSE06, relaxed": 0.33}, "least": {"r²SCAN": 0.29, "HSE06": 0.16, "DD-PBE0": 0.14, "HISS": 0.02, "HSE06, relaxed": 0.16}, "most": {"r²SCAN": 1.16, "HSE06": 1.11, "DD-PBE0": 1.09, "HSE06, relaxed": 1.11}, "note": "In r²SCAN the defect would probably ionise first at 2 of them."}, "log10 of the rate per second of the lowest hop found at charge 0 (H moves among the metals), at 100 °C": {"sites": 7, "mean": {"r²SCAN": 2.7, "HSE06": 2.9, "DD-PBE0": 2.9, "HISS": 2.2, "HSE06, relaxed": 2.9}, "standard_deviation": {"r²SCAN": 4.3, "HSE06": 4.6, "DD-PBE0": 4.7, "HISS": 5.8, "HSE06, relaxed": 4.6}, "note": "At 1 of the 8 sites the hop is too fast for the theory in some method, and the mean takes its formula's rate all the same, up to kT/h."}, "log10 of the rate per second of the lowest hop found at charge 0 (H moves among the metals), at 250 °C": {"sites": 7, "mean": {"r²SCAN": 5.5, "HSE06": 5.7, "DD-PBE0": 5.7, "HISS": 5.2, "HSE06, relaxed": 5.7}, "standard_deviation": {"r²SCAN": 3.1, "HSE06": 3.4, "DD-PBE0": 3.4, "HISS": 4.2, "HSE06, relaxed": 3.4}, "note": "At 1 of the 8 sites the hop is too fast for the theory in some method, and the mean takes its formula's rate all the same, up to kT/h."}, "log10 of the rate per second of the lowest hop found at charge 0 (H moves among the metals), at 400 °C": {"sites": 7, "mean": {"r²SCAN": 7.1, "HSE06": 7.2, "DD-PBE0": 7.2, "HISS": 6.9, "HSE06, relaxed": 7.2}, "standard_deviation": {"r²SCAN": 2.5, "HSE06": 2.7, "DD-PBE0": 2.7, "HISS": 3.3, "HSE06, relaxed": 2.7}, "note": "At 1 of the 8 sites the hop is too fast for the theory in some method, and the mean takes its formula's rate all the same, up to kT/h."}, "the barrier of the lowest hop found at charge 0 (from two H on metals to H₂), in eV": {"sites": 6, "mean": {"HSE06": 1.33, "DD-PBE0": 1.37, "HISS": 1.5, "HSE06, relaxed": 1.34}, "standard_deviation": {"HSE06": 0.22, "DD-PBE0": 0.23, "HISS": 0.3, "HSE06, relaxed": 0.21}, "least": {"HSE06": 0.98, "DD-PBE0": 1.0, "HISS": 1.06, "HSE06, relaxed": 0.99}, "most": {"HSE06": 1.58, "DD-PBE0": 1.63, "HISS": 1.87, "HSE06, relaxed": 1.59}, "note": "In r²SCAN the defect would probably ionise first at 2 of them, and the hop is shallow at 2 of them, where a larger cell would probably lower its barrier."}, "log10 of the rate per second of the lowest hop found at charge 0 (from two H on metals to H₂), at 100 °C": {"sites": 6, "mean": {"HSE06": -4.6, "DD-PBE0": -5.1, "HISS": -6.9, "HSE06, relaxed": -4.7}, "standard_deviation": {"HSE06": 2.9, "DD-PBE0": 3.0, "HISS": 3.9, "HSE06, relaxed": 2.8}}, "log10 of the rate per second of the lowest hop found at charge 0 (from two H on metals to H₂), at 250 °C": {"sites": 6, "mean": {"HSE06": 0.4, "DD-PBE0": 0.1, "HISS": -1.3, "HSE06, relaxed": 0.3}, "standard_deviation": {"HSE06": 2.0, "DD-PBE0": 2.0, "HISS": 2.7, "HSE06, relaxed": 1.9}}, "log10 of the rate per second of the lowest hop found at charge 0 (from two H on metals to H₂), at 400 °C": {"sites": 6, "mean": {"HSE06": 3.2, "DD-PBE0": 2.9, "HISS": 1.9, "HSE06, relaxed": 3.1}, "standard_deviation": {"HSE06": 1.5, "DD-PBE0": 1.5, "HISS": 2.0, "HSE06, relaxed": 1.5}}, "the barrier of the lowest hop found at charge 0 (from two H on metals to one H on metal and a hydroxyl), in eV": {"sites": 6, "mean": {"r²SCAN": 1.18, "HSE06": 1.22, "DD-PBE0": 1.24, "HISS": 1.41, "HSE06, relaxed": 1.23}, "standard_deviation": {"r²SCAN": 0.45, "HSE06": 0.46, "DD-PBE0": 0.46, "HISS": 0.48, "HSE06, relaxed": 0.45}, "least": {"r²SCAN": 0.61, "HSE06": 0.67, "DD-PBE0": 0.71, "HISS": 0.87, "HSE06, relaxed": 0.68}, "most": {"r²SCAN": 1.75, "HSE06": 1.89, "DD-PBE0": 1.93, "HISS": 2.19, "HSE06, relaxed": 1.89}, "note": "In r²SCAN the defect would probably ionise first at 2 of them."}, "log10 of the rate per second of the lowest hop found at charge 0 (from two H on metals to one H on metal and a hydroxyl), at 100 °C": {"sites": 6, "mean": {"r²SCAN": -1.9, "HSE06": -2.4, "DD-PBE0": -2.7, "HISS": -5.0, "HSE06, relaxed": -2.5}, "standard_deviation": {"r²SCAN": 6.5, "HSE06": 6.6, "DD-PBE0": 6.5, "HISS": 6.6, "HSE06, relaxed": 6.5}}, "log10 of the rate per second of the lowest hop found at charge 0 (from two H on metals to one H on metal and a hydroxyl), at 250 °C": {"sites": 6, "mean": {"r²SCAN": 2.3, "HSE06": 2.0, "DD-PBE0": 1.7, "HISS": 0.1, "HSE06, relaxed": 1.9}, "standard_deviation": {"r²SCAN": 4.7, "HSE06": 4.7, "DD-PBE0": 4.7, "HISS": 4.8, "HSE06, relaxed": 4.7}}, "log10 of the rate per second of the lowest hop found at charge 0 (from two H on metals to one H on metal and a hydroxyl), at 400 °C": {"sites": 6, "mean": {"r²SCAN": 4.7, "HSE06": 4.4, "DD-PBE0": 4.2, "HISS": 3.0, "HSE06, relaxed": 4.4}, "standard_deviation": {"r²SCAN": 3.7, "HSE06": 3.7, "DD-PBE0": 3.7, "HISS": 3.7, "HSE06, relaxed": 3.7}}}